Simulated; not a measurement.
{"film": "amorphous In₂O₃", "defect": "an oxygen vacancy", "method": "Plane-wave PAW DFT in VASP 6.6.1, with the potentials In_d, Ga_d_GW, Zn, O and H, at 450 eV, in a periodic amorphous cell of about 72 metal atoms, made self-consistent at the one k-point (¼, ¼, ¼). Each run begins with a rough one in PBEsol, which in a charged cell gives a BRMIX warning, as it starts from neutral atoms. Every run is a single point at a structure that r²SCAN relaxed in our DFT code, in a cell that a learned potential had quenched. A defect's structure is a minimum from a search about one site. It needn't be the lowest there, nor its charge the stable one. The cell has one defect for about 100 O, and a uniform background cancels any charge. Its O are matched to the perfect film's by the least movement, which also names any vacant site, and a distance from the defect is from the nearest of that site and its H. r²SCAN and LAK are meta-GGAs, and HSE06 is a screened hybrid. A quadrupole coupling, as NMR sees it, is C_Q = eQV_zz/h, where V_zz is the largest principal value in size of the electric field gradient at the nucleus, with the atoms at rest and no spin. η is that tensor's asymmetry, from 0 to 1, and near 1 the sign of C_Q means little. Q is 2.85783 for ²H, −25.58 for ¹⁷O, 772 for ¹¹⁵In, 107 for ⁷¹Ga and 122 for ⁶⁷Zn, in mb (Pyykkö, Mol. Phys. 116, 1328, 2018), the last good to 8%. The cores are frozen, so their polarisation is left out. The atoms described are any H, any hydroxyl's O, the nearest metal to any H on metal and, where electrons are trapped, the nearby metal or pair of metals whose spheres gain most s electrons in r²SCAN. Beside an H, those must also match the metals that hold the electrons in our DFT code. If that leaves no O or no metal, the most changed one is added, which is that within 4 Å whose 1s level the defect moves most, up or down. In, Ga and Zn count as bonded to O within 2.65, 2.35 and 2.5 Å, and to H within 2.45, 2.2 and 2.25, and H to O within 1.3.", "film's_making": "The film is modelled by 7 cubic, periodic and stoichiometric cells of 180 atoms, with no surface and no hydrogen of their own. A learned potential cooled each from a melt, at 30 K/ps from 1,900 to 700 K, at no pressure. Most compositions were cooled more slowly, but those like this one then tend to crystallise. 5 more of this film's cells were dropped for beginning to crystallise. r²SCAN relaxed the cells to zero pressure, though a cube keeps a shear stress of about 1 GPa, and aged them: it put a vacancy (neutral, and +2) or a proton at each O, or a hydride beside each metal atom, relaxed, undid that and relaxed again, and kept any form that was over 0.04 eV lower with no O–O or metal–metal bond. A wider search can still find lower ones. A sputtered or ALD film isn't made so, and its structure may differ.", "known_errors": "Against PySCF's r²SCAN with all electrons in 11 small molecules, the gradients at In, Ga and Zn were on average 10 to 12% too small with the usual potentials, and 2 to 4% with semicore ones, which free the next s and p shells. With either they were about 4% too small at O, and 3% too large at H. In four cells of amorphous InGaZnO₄, semicore potentials raised In's by 10%, Ga's by 9% and Zn's by 4%. No value here is corrected for that. In five defects' cells with the usual potentials, a cutoff of 600 eV or four k-points moved an element's in r²SCAN by under 1% on average. No larger cell was tried, and no second code has repeated a film.", "lab_check": "Against seven measured couplings of Zn, Ga and O in crystalline oxides and hydroxides, r²SCAN's median miss was 20%, which misses our bar of 15%, LAK's 20% and HSE06's 18%. r²SCAN's were 20 to 26% too small at three Ga, 43% at the one Zn, and up to 17% too large at three O. With semicore potentials, which we tried afterwards, its median miss was 18%. We found none at In or H, or in a film.", "series": "Quadrupole couplings: oxygen vacancies in amorphous In₂O₃", "cell": {"name": "cell 1, site 159", "atoms_with_no_defect": "In72 O108", "side_Å": 13.46, "film's_density_g/cm³": 6.77}, "charge": "+2", "metals_about_the_vacant_site_in_the_perfect_film": "In4", "atoms_within_4_Å_of_the_defect_or_described_below,_by_their_numbers_in_this_cell,_xyz_in_Å": "the vacant site: 0.00 0.00 0.00; In 52: 1.69 -0.16 1.87; In 32: -1.28 -2.05 -0.95; O 117: -2.49 -0.64 0.33; In 8: -2.20 1.08 -0.99; O 110: -1.38 -0.30 -2.25; O 85: 1.98 1.64 0.90; O 88: -0.91 2.58 -0.22; In 59: 1.16 2.47 -0.76; O 114: -0.62 -2.76 0.82; O 116: 2.29 -0.78 -1.72; O 122: -0.03 -0.75 3.01; In 34: -1.80 -1.67 2.20; O 136: 2.41 -1.94 1.22; O 83: 1.16 1.77 -2.72; O 140: -1.96 1.88 2.55; O 164: -0.11 -2.95 -2.42; In 17: -0.47 0.93 -3.74", "nuclei": [{"nucleus": "¹⁷O of atom 114", "is": "the most changed O within 4 Å", "neighbours_(and_how_many_O_each_metal_has)": "In at 2.01 Å (5 O), In at 2.06 Å (5 O), In at 2.12 Å (6 O)", "from_the_defect_Å": 2.94, "in_the_perfect_film": "In at 2.05 Å (6 O), In at 2.07 Å (5 O), In at 2.11 Å (6 O)", "moved_from_there_Å": 0.3, "in_the_perfect_film_in_r²SCAN": {"C_Q_MHz": 4.31, "η": 0.81}, "C_Q_MHz": {"r²SCAN": -4.67, "LAK": -4.24, "HSE06": 4.98}, "η": {"r²SCAN": 0.97, "LAK": 0.93, "HSE06": 1.0}}, {"nucleus": "¹¹⁵In of atom 8", "is": "the most changed metal within 4 Å", "neighbours": "O at 2.04, 2.06, 2.12, 2.19 and 2.43 Å; nearest metal In at 3.13 Å", "from_the_defect_Å": 2.64, "in_the_perfect_film": "O at 2.10, 2.12, 2.15, 2.23, 2.27 and 2.29 Å; nearest metal In at 2.90 Å", "moved_from_there_Å": 0.94, "in_the_perfect_film_in_r²SCAN": {"C_Q_MHz": 173, "η": 0.96}, "C_Q_MHz": {"r²SCAN": -319, "LAK": -316, "HSE06": -338}, "η": {"r²SCAN": 0.76, "LAK": 0.75, "HSE06": 0.75}}], "other_atoms_within_4_Å": {"columns": "the atom (and its neighbours), its distance from the defect in Å, C_Q in MHz in the perfect film in r²SCAN, the same here in r²SCAN, LAK and HSE06, and η here in r²SCAN", "rows": ["In 52 (4 O, was 5 O) 2.53 149 239 234 253 0.98", "In 32 (5 O, was 6 O) 2.59 -182 301 296 319 0.80", "O 117 (In4) 2.59 4.03 2.52 2.32 2.70 0.24", "O 110 (In4) 2.66 -2.25 3.43 3.05 3.73 0.40", "O 85 (In3) 2.72 4.58 5.79 5.32 6.09 0.51", "O 88 (In4) 2.75 3.08 3.53 3.31 3.68 0.44", "In 59 (5 O) 2.83 -315 -242 -240 -256 0.86", "O 116 (In3) 2.97 4.52 3.52 3.19 3.74 0.59", "O 122 (In4) 3.10 1.21 -1.89 -1.72 -2.03 0.39", "In 34 (6 O) 3.30 -69 -155 -154 -162 0.92", "O 136 (In3) 3.33 3.91 4.16 3.78 4.43 0.62", "O 83 (In3) 3.45 3.90 3.42 3.04 3.71 0.70", "O 140 (In3, was In4) 3.72 -2.64 5.16 4.70 5.52 0.54", "O 164 (In3) 3.82 -2.29 -2.07 -1.87 -2.23 0.47", "In 17 (6 O) 3.89 -164 58 57 60 0.94"]}, "run_times": ["r²SCAN ground state, with core levels and field gradients, in VASP, 2 runs (179 to 180 atoms): 577 to 620 s each on 16 vCPUs (Intel Xeon).", "LAK ground state, with core levels and field gradients, in VASP (179 atoms): 654 s on 16 vCPUs (Intel Xeon).", "HSE06 ground state, with core levels and field gradients, in VASP (179 atoms): 3,253 s on 16 vCPUs (AMD EPYC)."]}